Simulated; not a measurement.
{"formula": "NaICl3", "space_group": "C2/m", "property": "refractive index and optical absorption", "method": {"name": "r²SCAN+rVV10 by independent particles, moved to HSE06's gap, without excitons, local fields, phonons or spin–orbit coupling", "program": "dft", "known_error": "In our tests on 54 crystals with direct gaps over 1.2 eV, it missed the refractive index measured below the gap by 3% on average, while Abbe numbers were about a quarter too high, and absorption near the edge was often only half the measured."}, "notes": ["Local fields, which are strong in a molecule or a molecular ion, would lower the index most along its bonds, and can halve the birefringence. If p, d or f levels of I form a band edge, spin–orbit coupling mixes them, which can brighten a weak or forbidden transition, though not one that parity forbids, and can shrink the spread between polarisations.", "The onsets share the error of HSE06's gap. In our tests on 150 semiconductors to which it gave 1 to 4 eV, HSE06 missed the measured gap by 0.3 eV on average, and was up to about 1 eV too narrow in ionic ones.", "Coordinates of k are in the reciprocal axes of the conventional cell.", "The remaining notes are on the crystal's structure and ground state.", "The gap of a halide in r²SCAN+rVV10 is typically 25 to 35% too narrow, by our tests."], "caution": "Some of these results are doubtful; see the notes after them.", "structure": {"cell": {"a": 7.427, "b": 8.273, "c": 8.562, "beta": 92.32}, "sites": [["Na", "4g", 0, 0.2334, 0], ["I", "4i", 0.4087, 0, 0.654], ["Cl", "4i", 0.2613, 0, 0.9681], ["Cl", "8j", 0.0948, 0.1989, 0.3228]], "relaxed_in": "r²SCAN+rVV10", "starting_structure": "a calculated one from the Alexandria database"}, "values": {"refractive_index_at_long_wavelengths": 2.42, "electronic_permittivity": 6.16, "refractive_index_at_589_nm": 3.27, "refractive_index_at_589_nm_by_polarisation": {"at 25° from a": 1.76, "along b": 2.96, "at 23° from c": 5.09}, "birefringence_at_long_wavelengths": 1.3, "birefringence_at_589_nm": 3.329, "abbe_number": null, "onset_of_direct_absorption_at_1_per_μm_eV": 2.06, "onset_above_band_gap_eV": 0.16, "onset_of_direct_absorption_at_10_per_μm_eV": 2.2, "direct_absorption_at_589_nm_per_μm": 2.4, "efficiency_of_an_ideal_solar_cell_0.5_μm_thick_by_direct_absorption_percent": 19.3}, "ground_state": {"method": "r²SCAN+rVV10", "program": "dft", "energy_above_hull_meV_per_atom": 36, "magnetic_order": "none"}, "notes_on_the_results": {"notes": ["Every transition is moved up by 0.61 eV, which makes the least direct gap 2.05 eV, as in HSE06. The band gap in HSE06 is 1.91 eV, and without phonons nothing is absorbed between the two.", "The transition across r²SCAN+rVV10's least direct gap, at a point near k = (0.72, 0, 0.39), is weak: its Kane energy 2|p|²/m is 0.31 eV, as a mean over polarisations. The first transition at that point whose mean Kane energy is 1 eV or more lies 0.58 eV higher.", "Some polarisation reaches 1 per μm at 2.05 eV, and each has done so by 2.48 eV. But they don't all reach it at once until 3.12 eV.", "Up to 9 eV, the mean ε₂, smoothed by 0.1 eV, has peaks of 16 at 2.5 eV, 5.4 at 3.3 eV and 8.9 at 4.5 eV.", "Light of 589 nm lies above the direct gap, so the index there is the real part of a complex one, which we haven't tested and which can change fast with the wavelength. The mean index rises by 0.6193 from 656 to 486 nm, for an Abbe number of 3.7, which doesn't count, since the crystal absorbs at or near those wavelengths.", "The mean indices, the absorption, its onsets and the efficiency are from n and k averaged over the three principal polarisations, whose permittivities are the eigenvalues of the complex tensor. The electronic permittivity is the mean of those eigenvalues in the static limit, and so needn't be the mean index squared. At 589 nm the three polarisations have indices of 1.77, 2.96 and 5.09, and coefficients 4πk/λ of 0.96, 0.01 and 6.2 per μm. The onsets that are given for single polarisations are for linear ones, which needn't be these. Where the polarisations differ much, a real film or powder can be far from their mean, depending on its grains' size and orientation.", "Sunlight (AM1.5G) offers 16.8 mA/cm² above the band gap of 1.91 eV, of which a film 500 nm thick on a mirror, with no reflection at its front, absorbs 13.1 by direct transitions. With only the radiative loss of a perfect absorber with that gap, a film's efficiency would be 19.3%.", "Spin–orbit coupling, which is left out, narrows the least direct gap by 0.09 eV, and may move the onsets by as much.", "The remaining notes are on the crystal's structure and ground state.", "The crystal's relaxation moved far from the starting structure.", "The crystal's relaxation began in space group P-1 with 10 atoms in the primitive cell, and ended within 0.03 Å of the higher symmetry of space group C2/m."]}, "run_times": {"this_property": ["HSE06 single point with band energies (10 atoms, 60 k-points, bands at 13 k-points): 21 s on 16 vCPUs (Intel Xeon).", "r²SCAN+rVV10 single point with independent-particle optics (10 atoms, 60 k-points, 95 bands, k·p interpolation between the k-points): 1.7 min on 4 vCPUs (Intel Xeon).", "r²SCAN+rVV10 single point with independent-particle optics (10 atoms, 60 k-points, 1 k-point for the optics, 16 empty bands): 30 s on 4 vCPUs (Intel Xeon).", "Together these used 14 vCPU-minutes."]}}